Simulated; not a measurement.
{"formula": "K2CaZr(C2O4)4·8H2O", "space_group": "I-4", "property": "effective masses", "method": {"name": "r²SCAN+rVV10 without spin–orbit coupling or phonons, as the bare bands' conductivity masses, averaged over each edge's carriers at 300 K", "program": "The DFT code and BoltzTraP2 26.3.1"}, "notes": ["A carrier's mass is the harmonic mean over directions.", "The distance to the next band is the least at one k-point, among the states within 0.1 eV of the edge.", "A density-of-states mass gives the effective density of states at 300 K, and can lie under the conductivity mass where a band isn't parabolic.", "Coordinates of k are in the reciprocal axes of the conventional cell.", "The remaining notes are on the crystal's structure and ground state.", "The gap in r²SCAN+rVV10 is typically 20 to 30% too narrow, by our tests."], "caution": "Some of these results are doubtful; see the notes after them.", "structure": {"cell": {"a": 11.293, "c": 8.663}, "sites": [["K", "2a", 0, 0, 0], ["K", "2c", 0, 0.5, 0.25], ["Ca", "2b", 0, 0, 0.5], ["Zr", "2d", 0, 0.5, 0.75], ["H", "8g", 0.0921, 0.2589, 0.9904], ["H", "8g", 0.0913, 0.7543, 0.2624], ["H", "8g", 0.1689, 0.2502, 0.139], ["H", "8g", 0.1682, 0.7488, 0.1125], ["C", "8g", 0.0016, 0.7219, 0.5467], ["C", "8g", 0.0073, 0.2314, 0.7122], ["O", "8g", 0.0067, 0.6102, 0.5368], ["O", "8g", 0.0037, 0.7938, 0.4389], ["O", "8g", 0.0052, 0.3129, 0.8154], ["O", "8g", 0.0159, 0.1244, 0.7342], ["O", "8g", 0.1484, 0.2082, 0.0436], ["O", "8g", 0.147, 0.7048, 0.206]], "relaxed_in": "r²SCAN+rVV10", "starting_structure": "a calculated one from the Materials Project"}, "values": {"electron_mass_mₑ": 14, "electron_masses_by_direction_mₑ": {"in the ab plane": 13, "along c": 18}, "electron_density_of_states_mass_mₑ": 8.5, "effective_density_of_conduction_states_at_300_K_per_cm3": 6.2e+20, "conduction_bottom_at": "Γ", "distance_to_the_next_conduction_band_eV": 0.41, "hole_mass_mₑ": 6.8, "hole_masses_by_direction_mₑ": {"in the ab plane": 4.9, "along c": 30}, "hole_density_of_states_mass_mₑ": 16, "effective_density_of_valence_states_at_300_K_per_cm3": 1.7e+21, "valence_top_at": "zone-boundary point k = (0.5, 0, 0.5)", "distance_to_the_next_valence_band_eV": 0.0}, "ground_state": {"method": "r²SCAN+rVV10", "program": "dft", "energy_above_hull_meV_per_atom": 35, "magnetic_order": "none"}, "notes_on_the_results": {"on_the_method": {"known_error": "We have no test on bands as narrow as its electrons' and holes', whose masses depend strongly on the functional, and whose real carriers often hop as small polarons."}}, "run_times": {"this_property": ["r²SCAN+rVV10 single point with band energies, 6 runs (52 atoms, 3×3×3 k-mesh): from 10 s (bands at 1 k-point) to 1.8 min (bands at 320 k-points) on 16 vCPUs (AMD EPYC), summing to 6.0 min.", "BoltzTraP2, band interpolation and Boltzmann transport (52 atoms, 8 bands, 381 irreducible k-points): 4 s on 4 vCPUs (AMD EPYC).", "Together these used 97 vCPU-minutes."]}}